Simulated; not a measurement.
{"formula": "BaBiO3", "space_group": "C2/m", "property": "orbital make-up of the electronic states", "method": {"name": "r²SCAN, with Löwdin's projections of the states", "program": "our DFT code", "known_error": "In our tests on 61 crystals, our DFT code and VASP agreed within 0.05 eV on a centre and 1 point on a share nine times in ten, but another choice of orbitals often changes a share by 10 to 60% of itself, and typically moves a centre by 0.1 eV, or by 0.3 for an early metal's d and 0.7 for a metal's p."}, "notes": ["Our DFT code projects the states on free atoms' orbitals, made orthogonal by Löwdin's method, and our own script averages over energy, so counts and shares are approximate.", "A shell's centre is the mean energy of the middle 80% of its filled states, over all its element's atoms, and its marks are the means around their 10% and 90% points. Its count includes its share of the bonds, so a formally empty shell has one too.", "What a shell has below the lowest energy that is counted, as in the 2s bands of N, O and F, is left out, so its count can be short.", "Energies are from the Fermi level, and states are counted down to −12 eV, or −17 for Ba 5p and Bi 6s. A shell may have gaps between its marks, so its centre is a mean and needn't be a level. Weight in a distant band can pull a mark far out, and the centre too.", "Densities of states are of both spins, and are converged to about 5%, except beside narrow peaks and in dips. Those at the Fermi level are averaged over about 0.1 eV, so beside a steep edge they take in its tail.", "The rest of the states lies in shells that aren't named, such as most elements' outer s, or in no orbital, as between the atoms. Most metals' empty p shells aren't projected on, so their neighbours' counts and shares take in part of that weight.", "The empty d shell of Ba is projected on for the shares, and not for the counts.", "The d shell of Ba is wide enough to take in part of the neighbours' states, so its weight at the Fermi level can be too high.", "These states are calculated without spin–orbit coupling, which would split Ba 5p and Bi 6p.", "The remaining notes are on the crystal's structure and ground state.", "A crystal with this formula and space group has been made, but this one began from another, predicted structure, and needn't have the same arrangement of atoms."], "caution": "The crystal's structure or ground state is in some doubt; see the notes after the results.", "values": {"filled_shells": {"Ba 5p": {"electrons_per_atom": 5.9, "centre_eV": -11.67, "lower_mark_eV": -12.0, "upper_mark_eV": -10.9}, "Bi 6s": {"electrons_per_atom": 1.3, "centre_eV": -8.99, "lower_mark_eV": -11.2, "upper_mark_eV": -2.1}, "Bi 6p": {"electrons_per_atom": 1.3, "centre_eV": -4.44, "lower_mark_eV": -7.0, "upper_mark_eV": -2.1}, "O 2p": {"electrons_per_atom": 5.1, "centre_eV": -2.73, "lower_mark_eV": -5.8, "upper_mark_eV": -1.6}}, "states_at_the_fermi_level_per_eV_per_atom": 0.14, "mean_states_per_eV_per_atom_in_ranges_from_the_fermi_level": {"−1.5 to 0 eV": 0.16, "−0.3 to 0 eV": 0.13, "0 to 0.3 eV": 0.17, "0 to 1.5 eV": 0.099}, "shares_at_the_fermi_level_percent": {"O 2p": 62, "Bi 6s": 19, "Bi 6p": 12, "Ba 5d": 2, "the rest": 5}, "states_at_the_fermi_level_per_eV_per_atom_of_its_element": {"Ba 5d": 0.014, "Bi 6s": 0.14, "Bi 6p": 0.087, "O 2p": 0.15}}, "structure": {"cell": {"a": 26.135, "b": 4.363, "c": 6.095, "beta": 102.37}, "sites": [["Ba", "4i", 0.3193, 0, 0.0314], ["Ba", "4i", 0.4378, 0, 0.6929], ["Bi", "4i", 0.0598, 0, 0.8033], ["Bi", "4i", 0.1853, 0, 0.4838], ["O", "2a", 0, 0, 0], ["O", "2c", 0, 0, 0.5], ["O", "4i", 0.1101, 0, 0.5689], ["O", "4i", 0.1179, 0, 0.0906], ["O", "4i", 0.2217, 0, 0.82], ["O", "4i", 0.3241, 0, 0.5575], ["O", "4i", 0.4444, 0, 0.2055]], "relaxed_in": "r²SCAN", "starting_structure": "a calculated one from the Open Quantum Materials Database"}, "ground_state": {"method": "r²SCAN", "program": "our DFT code", "energy_above_hull_meV_per_atom": 45, "magnetic_order": "none"}, "notes_on_the_results": {"notes": ["Within 1.5 eV of the Fermi level the density of states, per eV and atom and averaged over about 0.1 eV, is highest (0.97) at the lower end of that range. Within 1.5 eV of the Fermi level it is lowest (0.037) at +0.55 eV.", "The remaining notes are on the crystal's structure and ground state.", "The crystal lies 45 meV per atom above another structure of this formula, a measured one (COD 2100570) in space group C2/m too but with its atoms arranged differently.", "By the formula's charges, its Bi has a partly filled s shell, so in the real crystal those ions may split into two valences and open a gap. In our tests BaBiO₃, SrBiO₃ and BiO₂ were metals with one Bi site, but had gaps in lower forms with two."]}, "run_times": {"this_property": ["Our DFT code, r²SCAN single point with density of states, 2 runs (20 atoms, 384 k-points, 2,475-point k-mesh for the density of states): 2.2 to 2.7 min each on 16 vCPUs (AMD EPYC).", "Of these, the runs added for the analysis of the shells (methods run: r²SCAN) used 36 vCPU-minutes.", "Of these, the runs added for the analysis of the Fermi level (methods run: r²SCAN) used 43 vCPU-minutes.", "A calculation may also rest on runs that weren't added for it."]}}